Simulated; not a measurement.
{"series": "Sb adatoms at steps of Au", "what_changes": "the step", "about": "These values are gathered from the members' own records, and the series may have further members that aren't given here. A pair of members is compared in the methods that have both. The methods disagree on it if two put it in opposite orders, each by more than any stated margin, and it's otherwise too close to tell if one is within that margin. Signs are counted likewise. A percentage is null where the mean size is within the margin. Agreement between methods doesn't show that they're right.", "quantities": [{"quantity": "barrier for hopping along the step's foot, in eV", "methods_and_checks": ["Plane-wave PAW in the DFT code. Sites and paths were searched on a learned potential that was corrected to each member's first method, and were converged in every semilocal one, while any hybrid's values are single points. The steps lie only four to six rows apart, and wider terraces weren't tried. That, the slab's thinness and its k-mesh can each move a small value by a large part of itself. A barrier for hopping is the highest saddle on the lowest route that was found from the adatom's lowest site to a copy of it, less that site's energy. Against 5 measured barriers along steps, r²SCAN+rVV10's median error is 35% (0.27 eV), and against 10 measured Ehrlich–Schwoebel barriers it is 0.15 eV (120% of their mean size), with 0.68 eV the worst. PBEsol's are 39% and 136%, and RPBE's 30% and 98%. Always guessing the median measured value would err by 18% and 0.05 eV (44%), so both miss our marks. It was noticed afterwards that one measured descent probably counts from a trap at the step's brink. Counted so, r²SCAN+rVV10's median error falls to 0.10 eV (85%), which still misses. Real steps have kinks, at which descent can be easier."], "members": [{"member": "a B step (with a triangular microfacet) of Au(111)", "r²SCAN+rVV10": 0.445, "PBEsol": 0.455, "RPBE": 0.332}, {"member": "a close-packed step of Au(100)", "r²SCAN+rVV10": 0.457, "PBEsol": 0.482, "RPBE": 0.392}, {"member": "an A step (with a square microfacet) of Au(111)", "r²SCAN+rVV10": 0.6, "PBEsol": 0.635, "RPBE": 0.544}], "agreement": {"margin": 0.02, "all methods": {"on_each_member's_sign": {"agree": 3, "disagree": 0}, "on_each_pair's_order": {"agree": 2, "disagree": 0, "too_close_to_tell": 1}}, "PBEsol against r²SCAN+rVV10": {"on_each_member's_sign": {"agree": 3, "disagree": 0}, "on_each_pair's_order": {"agree": 2, "disagree": 0, "too_close_to_tell": 1}, "mean_difference": 0.0233, "mean_absolute_difference_as_percent_of_the_mean_size": 4.7, "mean_absolute_difference_in_changes_between_members_as_percent_of_their_mean_size": 16.1}, "RPBE against r²SCAN+rVV10": {"on_each_member's_sign": {"agree": 3, "disagree": 0}, "on_each_pair's_order": {"agree": 2, "disagree": 0, "too_close_to_tell": 1}, "mean_difference": -0.078, "mean_absolute_difference_as_percent_of_the_mean_size": 15.6, "mean_absolute_difference_in_changes_between_members_as_percent_of_their_mean_size": 36.8}}}, {"quantity": "Ehrlich–Schwoebel barrier, by a hop, in eV", "methods_and_checks": ["Plane-wave PAW in the DFT code. Sites and paths were searched on a learned potential that was corrected to each member's first method, and were converged in every semilocal one, while any hybrid's values are single points. The steps lie only four to six rows apart, and wider terraces weren't tried. That, the slab's thinness and its k-mesh can each move a small value by a large part of itself. An Ehrlich–Schwoebel barrier is the descent's saddle less that of the terrace's hop. Against 5 measured barriers along steps, r²SCAN+rVV10's median error is 35% (0.27 eV), and against 10 measured Ehrlich–Schwoebel barriers it is 0.15 eV (120% of their mean size), with 0.68 eV the worst. PBEsol's are 39% and 136%, and RPBE's 30% and 98%. Always guessing the median measured value would err by 18% and 0.05 eV (44%), so both miss our marks. It was noticed afterwards that one measured descent probably counts from a trap at the step's brink. Counted so, r²SCAN+rVV10's median error falls to 0.10 eV (85%), which still misses. Real steps have kinks, at which descent can be easier."], "members": [{"member": "a B step (with a triangular microfacet) of Au(111)", "r²SCAN+rVV10": 0.385, "PBEsol": 0.39, "RPBE": 0.347}, {"member": "a close-packed step of Au(100)", "r²SCAN+rVV10": 0.177, "PBEsol": 0.204, "RPBE": 0.108}, {"member": "an A step (with a square microfacet) of Au(111)"}]}, {"quantity": "Ehrlich–Schwoebel barrier, by exchange, in eV", "methods_and_checks": ["Plane-wave PAW in the DFT code. Sites and paths were searched on a learned potential that was corrected to each member's first method, and were converged in every semilocal one, while any hybrid's values are single points. The steps lie only four to six rows apart, and wider terraces weren't tried. That, the slab's thinness and its k-mesh can each move a small value by a large part of itself. An Ehrlich–Schwoebel barrier is the descent's saddle less that of the terrace's hop. Against 5 measured barriers along steps, r²SCAN+rVV10's median error is 35% (0.27 eV), and against 10 measured Ehrlich–Schwoebel barriers it is 0.15 eV (120% of their mean size), with 0.68 eV the worst. PBEsol's are 39% and 136%, and RPBE's 30% and 98%. Always guessing the median measured value would err by 18% and 0.05 eV (44%), so both miss our marks. It was noticed afterwards that one measured descent probably counts from a trap at the step's brink. Counted so, r²SCAN+rVV10's median error falls to 0.10 eV (85%), which still misses. Real steps have kinks, at which descent can be easier."], "members": [{"member": "a B step (with a triangular microfacet) of Au(111)", "r²SCAN+rVV10": -0.094, "PBEsol": -0.125, "RPBE": -0.056}, {"member": "a close-packed step of Au(100)", "r²SCAN+rVV10": -0.026, "PBEsol": -0.028, "RPBE": -0.088}, {"member": "an A step (with a square microfacet) of Au(111)"}]}, {"quantity": "energy at the step's foot, from the terrace, in eV", "methods_and_checks": ["Plane-wave PAW in the DFT code. Sites and paths were searched on a learned potential that was corrected to each member's first method, and were converged in every semilocal one, while any hybrid's values are single points. The steps lie only four to six rows apart, and wider terraces weren't tried. That, the slab's thinness and its k-mesh can each move a small value by a large part of itself. It is negative where the step's foot binds the adatom more strongly than the terrace does. It wasn't checked against measurements."], "members": [{"member": "a B step (with a triangular microfacet) of Au(111)", "r²SCAN+rVV10": -0.498, "PBEsol": -0.546, "RPBE": -0.319}, {"member": "a close-packed step of Au(100)", "r²SCAN+rVV10": 0.095, "PBEsol": 0.08, "RPBE": 0.163}, {"member": "an A step (with a square microfacet) of Au(111)"}]}, {"quantity": "adsorption energy at the step's foot, in eV", "methods_and_checks": ["Plane-wave PAW in the DFT code. Sites and paths were searched on a learned potential that was corrected to each member's first method, and were converged in every semilocal one, while any hybrid's values are single points. The steps lie only four to six rows apart, and wider terraces weren't tried. That, the slab's thinness and its k-mesh can each move a small value by a large part of itself. An adsorption energy is from the clean slab and the free atom, and is negative where the atom binds. Against 26 measured adsorption energies of metal atoms, nearly all on metals, r²SCAN+rVV10's median error is 26% (0.53 eV; always guessing the measured median gives 15%), and it binds too strongly in 21. That misses our mark of 10%."], "members": [{"member": "a B step (with a triangular microfacet) of Au(111)", "r²SCAN+rVV10": -3.718, "PBEsol": -4.084, "RPBE": -2.851}, {"member": "a close-packed step of Au(100)", "r²SCAN+rVV10": -3.773, "PBEsol": -4.122, "RPBE": -2.936}, {"member": "an A step (with a square microfacet) of Au(111)", "r²SCAN+rVV10": -3.916, "PBEsol": -4.236, "RPBE": -3.073}], "agreement": {"margin": 0.02, "all methods": {"on_each_member's_sign": {"agree": 3, "disagree": 0}, "on_each_pair's_order": {"agree": 3, "disagree": 0}}, "PBEsol against r²SCAN+rVV10": {"on_each_member's_sign": {"agree": 3, "disagree": 0}, "on_each_pair's_order": {"agree": 3, "disagree": 0}, "mean_difference": -0.345, "mean_absolute_difference_as_percent_of_the_mean_size": 9.1, "mean_absolute_difference_in_changes_between_members_as_percent_of_their_mean_size": 23.2}, "RPBE against r²SCAN+rVV10": {"on_each_member's_sign": {"agree": 3, "disagree": 0}, "on_each_pair's_order": {"agree": 3, "disagree": 0}, "mean_difference": 0.849, "mean_absolute_difference_as_percent_of_the_mean_size": 22.3, "mean_absolute_difference_in_changes_between_members_as_percent_of_their_mean_size": 15.2}}}]}